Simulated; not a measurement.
{"formula": "BaRh2(SeO3)4", "space_group": "P2/c", "property": "band gap under pressure", "method": {"name": "r²SCAN, from cells of slightly less and more volume with the shape and atoms relaxed, at 0 K", "program": "dft", "known_error": "In our tests of r²SCAN on nine mostly stiff crystals without moments, the gap's dE/d ln V was on average 1.0 eV from the measured one and its dE/dP 7 meV per GPa, though a soft crystal's error per GPa can be many times that."}, "notes": ["The remaining notes are on the crystal's structure and ground state.", "In our tests on compounds of Rh, Ir, Pd, Pt or Au with oxygen or a halogen, the gap in r²SCAN was typically 30 to 50% narrower than HSE06's, which may itself be too wide."], "caution": "Some of these results are doubtful; see the notes after them.", "values": {"gap_slope_with_pressure_meV_per_GPa": 42.4, "gap_slope_with_log_volume_eV": -2.53, "least_direct_gap_slope_with_log_volume_eV": -0.95, "hydrostatic_bulk_modulus_GPa": 59.6}, "structure": {"cell": {"a": 9.979, "b": 5.252, "c": 13.927, "beta": 130.86}, "sites": [["Ba", "2e", 0, 0.4181, 0.25], ["Rh", "2a", 0, 0, 0], ["Rh", "2b", 0.5, 0.5, 0], ["Se", "4g", 0.2493, 0.496, 0.0924], ["Se", "4g", 0.3537, 0.0139, 0.8215], ["O", "4g", 0.081, 0.3161, 0.9624], ["O", "4g", 0.1463, 0.0818, 0.187], ["O", "4g", 0.1886, 0.2109, 0.5208], ["O", "4g", 0.2939, 0.2922, 0.8497], ["O", "4g", 0.3508, 0.1816, 0.4188], ["O", "4g", 0.4301, 0.4403, 0.1072]], "relaxed_in": "r²SCAN", "starting_structure": "a guess, made by putting other elements into another crystal's structure, and relaxing or resizing it with learned potentials"}, "ground_state": {"method": "r²SCAN", "program": "dft", "energy_above_hull_meV_per_atom": 0, "band_gap_eV": 1.91, "magnetic_order": "none"}, "notes_on_the_results": {"notes": ["With 2% less and more volume (steps of 0.02 in ln V), and the shape and atoms relaxed, the pressure changes by +1.24 and −1.14 GPa, which is a bulk modulus of 59.6 GPa. Each 1% of volume changes a by 0.53%, b by 0.13% and c by 0.43%, and the angles too.", "The r²SCAN gap changes by +49 meV when squeezed and by −53 meV when stretched, so dE/d ln V is −2.53 eV and dE/dP is 42.4 meV per GPa.", "The least direct gap changes by +17 meV when squeezed and by −21 meV when stretched, so its dE/d ln V is −0.95 eV and its dE/dP is 15.9 meV per GPa.", "A slope of under 1 eV in the volume is within the method's error, so even its sign is unsure."]}, "run_times": {"this_property": ["r²SCAN relaxation in a fixed cell, 7 runs (38 atoms, 72 k-points): from 35 s (3 steps) to 71 s (7 steps) on 16 vCPUs, summing to 6.7 min.", "r²SCAN single point with band energies, 3 runs (38 atoms, 24 k-points, bands at 36 k-points): 17 to 30 s each on 16 vCPUs, summing to 65 s.", "Together these used 2.1 vCPU-hours."]}}